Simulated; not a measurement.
{"property": "binding of a point defect to a dislocation", "host": "AlAs", "host_structure": "zinc-blende", "dislocation": "perfect 60° dislocation", "burgers_vector": "1/2⟨110⟩, 4.02 Å long", "line": "⟨110⟩", "glide_plane": "{111}", "core": "As core", "form": "glide set, with a 5/7 ring and a single period (rings as seen along the line)", "defect": "Cr in place of Al", "series": ["Substitutes for Al, and its vacancy, at the perfect 60° dislocation (As core) in AlAs, by defect", "Cr in place of Al at the dislocations of AlAs, by dislocation"], "definition": "The defect's energy in the perfect crystal less that at its best place found at the core, each over the same cell without it, so that a positive value means attraction. The defect is defined by the atoms added and removed, and may take any shape. The main value has the Fermi level at the middle of each method's own gap, and on each side the charge that HSE06 makes stable there, among those found. The cores' own bands keep their filling.", "cell": "A periodic cell of 576 atoms, 16.1 Å long along the line, has two straight dislocations of opposite sign. Each lies 20 Å from the nearest other, and the cell was strained to cancel its mean stress, except along the line. They were begun undissociated, and the cell is too small for widely split partials. The two cores are chemically unlike, and can carry opposite charges, which shifts each one's electrostatic potential. One dislocation takes the defect.", "method": "Plane-wave PAW DFT in our DFT code, at 0 K, with no vibrations or spin–orbit coupling. Every run has a cutoff of 330 eV (the middle of its fade, and below the program's default for many elements), with our DFT code's larger frozen core for As, and Gaussian smearing of 0.01 eV. r²SCAN relaxed the structures, at its own lattice. The values in HSE06 and a dielectric-dependent r²SCAN hybrid (12.1% exact exchange, which is 1/ε∞ in r²SCAN) are single points on those. Each supercell's energy follows our DFT code's search for lower electronic states, magnetic ones included. The reference is a perfect supercell of 576 atoms with the same length along the line. Forces are under 0.02 eV/Å, at the k-point (¼, ¼, ¼). Charged cells have Kumagai and Oba's correction, with r²SCAN's static permittivity (a mean of 10.3), and the two cells are aligned by the potential at the atoms farthest from the cores. A charge counts only where our own test finds its carriers bound to the defect, and not spread through the cell or along a core. A carrier that only a hybrid's own relaxation would trap is missed.", "search": "At the core the learned potential PET-OMat made 55 relaxations, from unlike sites and from random leaps. At each charge of the main search another learned potential relaxed 35 starts. DFT relaxed 19 structures: the lowest of those and some sites picked for their strain or bonding, and at other charges its own lowest and some with a bond opened. The perfect crystal was searched likewise, with 4 in DFT.", "known_errors": "This kind of calculation missed its small check against measurements. In Si, r²SCAN binds neutral O 44% and neutral B 90% more strongly than measured, and neutral Au 53% more weakly, though measurements average over sites. A weaker check of sites, mostly against images of nitride alloys, passed with 9 of 10: in eight cases in GaN, AlN and diamond (four from one experiment) r²SCAN puts the solute on the observed side of the core, as its size alone would, and in GaN it picks the dislocation that gathers more Al, but not the one that gathers more Mg. Binding energies in other hosts, and the charge levels, are unchecked. In 15 repeats, a cell with 1.8 times the atoms changed r²SCAN's binding by 0.025 eV (3%) on average, and by up to 0.08 eV (20%) for a charged dopant in GaAs. In 5, a longer line changed it by 0.016 eV (1%) on average. In 29 random cases, two searches from different seeds, one twice as wide and neither with exchanges of atoms, gave main values within 0.05 eV in 25. For a vacancy and an interstitial in SiC they differed by 0.6 and 0.7 eV (19 and 66%). In 6 cases the energy at some charge differed by over 0.1 eV, so the other charges and the levels are less sure. On 67 bindings in 14 semiconductors, r²SCAN in VASP differed by 0.024 eV (2%) on average, and at most by 0.18 eV (43%), for Cu in InP. That leaves out five in which VASP ended in another spin state, and those in which it gave no value. In 58 tests of r²SCAN, PBEsol and RPBE on small cells, these settings gave forces within 0.5% of those at 600 eV with the default cores.", "doubts": ["A charged defect's binding here includes the electrostatic potential of a charged line, which depends on the distance to the other core, and in a real crystal on its screening."], "charge": {"at_the_core": 2, "in_the_perfect_crystal": -1}, "binding_energy_eV": {"r²SCAN": 1.0, "HSE06": 1.08, "dielectric-dependent r²SCAN hybrid": 0.97}, "agreement": "All find attraction. They span 0.11 eV, or 11% of their mean size.", "by_charge": {"+2": {"r²SCAN at the core": "5 As at 2.47–2.73 Å, 3.0 μB", "r²SCAN in the perfect crystal": "not calculated"}, "+1": {"r²SCAN at the core": "5 As at 2.52–2.78 Å, 4.0 μB", "r²SCAN in the perfect crystal": "4 As at 2.43 Å, 2.0 μB", "binding_eV": {"r²SCAN": 1.29}}, "0": {"r²SCAN at the core": "5 As at 2.41–2.68 Å, 3.0 μB", "r²SCAN in the perfect crystal": "4 As at 2.46–2.47 Å, 3.0 μB", "binding_eV": {"r²SCAN": 0.96, "HSE06": 0.97}}, "−1": {"r²SCAN at the core": "5 As at 2.41–2.70 Å, 4.0 μB", "r²SCAN in the perfect crystal": "4 As at 2.50 Å, 4.0 μB", "binding_eV": {"r²SCAN": 0.67, "HSE06": 0.61}}, "−2": {"r²SCAN at the core": "not calculated", "r²SCAN in the perfect crystal": "4 As at 2.51 Å, 5.0 μB"}}, "charge_levels": {"about": "Transitions between the charges that count, in eV above the perfect crystal's valence edge, so with no shallow, hydrogen-like ones. HSE06 has only the charges that r²SCAN makes stable, or nearly so, in or near its gap, at the core or in the crystal. The core's are given only within the window in which the clean core stays neutral, as judged by the clean array's bands and by opening or forming a bond to trap two carriers, with like trials of one. Here it's narrowed by a deeper trap, which separate runs found by relaxing a guest's charged form without the guest.", "r²SCAN": {"crystal's_gap": 1.81, "in_the_perfect_crystal": {"+1/0": 0.41, "0/−1": 1.05}, "window": [0.59, 1.35], "at_the_core": {"+2/0": 0.85}, "binding_eV_with_the_Fermi_level_at_the_window's_ends": [1.49, 0.67]}, "HSE06": {"crystal's_gap": 2.09, "in_the_perfect_crystal": {"+1/0": 0.33, "0/−1": 0.99}, "window": [0.83, 1.65], "at_the_core": {"+2/0": 1.13, "0/−1": 1.35}, "binding_eV_with_the_Fermi_level_at_the_window's_ends": [1.56, 0.61]}}, "by_place": {"about": "r²SCAN's binding at each unlike place that it relaxed, with the charge 0 there and in the perfect crystal. It leaves out 3 where the defect didn't hold that charge or the other dislocation changed, which may be lower.", "columns": ["x from the core's middle (Å)", "y", "the clean site's volume (% over the crystal's)", "nearest atoms", "binding (eV)"], "rows": [[-1.8, 0.7, -3.4, "5 As at 2.41–2.68 Å", 0.96], [2.9, 0.8, 0.1, "4 As at 2.38–2.55 Å", 0.7], [0.9, 3.8, 9.2, "4 As at 2.51–2.61 Å", 0.41], [-8.3, 10.8, 0.1, "4 As at 2.46–2.48 Å", 0.07, "between the dislocations"]]}, "structures_in_r²SCAN": {"about": "Of the main states. Atoms are given in Å from the guest, with z along the line, and at the core y normal to {111}. The crystal's nearest neighbours are 2.46 Å apart. A Löwdin charge depends on its basis, and suits only a comparison of the two places.", "clean_core": {"period_ang": 4.02, "in_8.03_ang_of_line": {"rings_of_3_4_5_or_7_atoms": {"5": 2, "7": 6}, "atoms_without_their_four_usual_neighbours": {"As bonded to 2 Al and 1 As": 2, "As bonded to 3 Al and 1 As": 2}}, "shortest_and_longest_bonds_ang": {"Al–As": [2.38, 2.6], "As–As": [2.46, 2.46]}, "least_and_greatest_bond_angle_deg": [81, 135]}, "at_the_core": {"ang_from_the_core's_middle": 2.6, "side": "the extra half-plane's (compressed)", "clean_site's_Voronoi_volume_percent_over_the_crystal's": -6.2, "clean_site's_neighbours": {"As": 4}, "electron's_potential_energy_at_the_clean_site_over_the_far_atoms'_eV": 0.54, "nearest_atoms": "5 As at 2.47–2.73 Å", "ang_off_its_site": 0.38, "host_atoms_that_moved_over_0.3_bonds": 2, "Lowdin_charge_e": 0.89, "moment_added_to_the_cell_muB": 3.0, "guest's_Hirshfeld_moment_muB": 3.15, "charge_correction_eV": 0.28, "atoms": ["Cr 0.00 0.00 0.00", "As -2.14 -1.21 0.26", "As 1.02 -1.42 1.75", "As 1.00 -1.23 -2.00", "As -0.63 1.84 -1.74", "As -0.49 1.50 2.23", "Al 3.14 -0.34 1.51", "As 2.62 2.10 1.03", "Al 1.42 3.07 -1.02", "Al -3.29 -0.45 -1.70", "Al -0.11 -0.51 3.70", "As -3.00 2.00 -1.47", "Al 3.16 -0.29 -2.46", "Al -3.36 -0.45 2.25", "Al -0.04 -0.66 -4.10", "Al -2.22 -3.63 0.12", "As -2.83 1.94 2.54", "Al 1.14 -3.65 -2.09", "Al 1.16 -3.80 1.86", "Al 1.36 2.93 2.98"]}, "in_the_perfect_crystal": {"nearest_atoms": "4 As at 2.50 Å", "ang_off_its_site": 0.0, "host_atoms_that_moved_over_0.3_bonds": 0, "Lowdin_charge_e": 0.88, "moment_added_to_the_cell_muB": 4.0, "guest's_Hirshfeld_moment_muB": 3.62, "charge_correction_eV": 0.07, "atoms": ["Cr 0.00 0.00 0.00", "As 1.24 -0.79 -2.02", "As -0.03 2.50 -0.07", "As 1.17 -0.90 2.01", "As -2.37 -0.80 0.06", "Al -1.16 3.26 1.95", "Al 0.01 -0.04 3.98", "Al 1.18 -3.23 -1.99", "Al -2.32 -3.23 0.03", "Al 0.04 0.00 -3.98", "Al -3.47 0.00 -1.96", "Al 2.28 3.27 -0.03", "Al 3.45 -0.04 2.00", "Al -3.52 -0.01 2.02", "Al 1.18 -3.31 2.04", "Al -1.17 3.32 -2.03", "Al 3.52 -0.01 -2.04"]}}, "run_times": ["r²SCAN relaxation of the host alone in the dipole's cell, with a search for lower electronic states, in our DFT code (576 atoms): 31 s on one H100.", "a search of a defect's sites and shapes, with the learned potential PET-OMat, 2 runs (576 atoms): 132 to 223 s each on 16 vCPUs (AMD EPYC 9755).", "r²SCAN relaxation of the defect in the dipole's cell, with a search for lower electronic states, in our DFT code, 19 runs (576 atoms): 49 to 110 s each on one H100.", "relaxations with a learned potential, and not DFT, 8 runs (576 atoms): 2 to 9 s each on one shared H100.", "r²SCAN relaxation of the host after the guest has left, in the dipole's cell, with a search for lower electronic states, in our DFT code, 7 runs (576 atoms): 30 to 43 s each on one H100.", "HSE06 single point of the defect in the dipole's cell, with a search for lower electronic states, in our DFT code, 4 runs (576 atoms): 131 to 301 s each on one H100.", "HSE06 single point of the host alone in the dipole's cell, with a search for lower electronic states, in our DFT code (576 atoms): 49 s on one H100.", "r²SCAN relaxation of carriers that the clean core traps, in the dipole's cell, with a search for lower electronic states, in our DFT code, 8 runs (576 atoms): 31 to 216 s each on one H100.", "HSE06 single point of carriers that the clean core traps, in the dipole's cell, with a search for lower electronic states, in our DFT code, 2 runs (576 atoms): 49 to 68 s each on one H100.", "dielectric-dependent r²SCAN hybrid single point of the defect in the dipole's cell, with a search for lower electronic states, in our DFT code (576 atoms): 173 s on one H100.", "dielectric-dependent r²SCAN hybrid single point of the host alone in the dipole's cell, with a search for lower electronic states, in our DFT code (576 atoms): 70 s on one H100.", "r²SCAN relaxation of the host alone in the perfect supercell, with a search for lower electronic states, in our DFT code (576 atoms): 24 s on one H100.", "r²SCAN relaxation of the defect in the perfect supercell, with a search for lower electronic states, in our DFT code, 4 runs (576 atoms): 58 to 96 s each on one H100.", "HSE06 single point of the defect in the perfect supercell, with a search for lower electronic states, in our DFT code, 4 runs (576 atoms): 64 to 224 s each on one H100.", "HSE06 single point of the host alone in the perfect supercell, with a search for lower electronic states, in our DFT code (576 atoms): 50 s on one H100.", "dielectric-dependent r²SCAN hybrid single point of the defect in the perfect supercell, with a search for lower electronic states, in our DFT code (576 atoms): 251 s on one H100.", "dielectric-dependent r²SCAN hybrid single point of the host alone in the perfect supercell, with a search for lower electronic states, in our DFT code (576 atoms): 72 s on one H100."]}